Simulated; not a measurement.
{"formula": "FrAu", "space_group": "Cmcm", "property": "optical response and colour of a metal", "method": {"name": "r²SCAN", "program": "dft", "known_error": "In our tests on 21 metals, its reflectance near 633 nm missed the measured one by 4 percentage points in the median, but by 19 to 28 in copper, TiN and AuAl₂, and in an earlier test by 38 in VN."}, "notes": ["The spectrum is that of independent particles, without local fields or spin–orbit coupling. The free electrons' damping isn't calculated, but taken as 0.1 eV. The transitions between bands are smeared by 0.1 eV, and their lifetimes, which would smooth peaks and dips, are left out.", "A reflectance is a flat surface's at normal incidence, and the colour is that of its mirror reflection in daylight. They and ε are means over polarisations. The film is free-standing and has that mean ε, and the sunlight is AM1.5G. The sphere is far smaller than the wavelength, and a value for a range is a mean over photon energy.", "r²SCAN puts the filled d bands of Au too high, so any transitions from them begin too low, in a true metal by some tenths of an eV.", "The remaining notes are on the crystal's structure and ground state.", "Nearly all the compounds of Fr from which the hull is built are copies of like elements' compounds, so a missing competing phase is likelier than usual."], "caution": "Some of these results are doubtful; see the notes after them.", "values": {"unscreened_plasma_energy_of_free_electrons_eV": null, "polarisation_of_plasmon_and_onset": "none, as they are those of the mean ε", "lowest_plasmon_eV": null, "interband_onset_eV": null, "reflectance_percent": {"450 nm": 30, "550 nm": 29, "633 nm": 29, "650 nm": 29}, "permittivity_at_633_nm": {"ε1": 6.5, "ε2": 7.0}, "interband_ε2": {"0.5 eV": 2.7, "0.75 eV": 4.2, "1 eV": 5.4, "1.25 eV": 5.1, "1.5 eV": 4.9, "2 eV": 6.8, "3 eV": 4.9, "5 eV": 4.0}, "colour_CIELAB": {"L*": 61, "a*": 0, "b*": -2, "C*": 2}, "sunlight_absorbed_by_an_opaque_piece_percent": 71, "daylight_through_a_10_nm_film_percent": 52, "width_of_hyperbolic_range_eV": 0.0, "absorption_of_a_small_sphere_in_water_um2_per_um3": {"400 to 700 nm": 12, "700 to 1350 nm": 3.6}, "mean_interband_ε2_from_800_to_2500_nm": 4.6}, "structure": {"cell": {"a": 5.141, "b": 12.873, "c": 5.018}, "sites": [["Fr", "4c", 0, 0.1432, 0.25], ["Au", "4c", 0, 0.4422, 0.25]], "relaxed_in": "r²SCAN", "starting_structure": "a guess, made by putting other elements into another crystal's structure, with its cell estimated from like compounds, by learned potentials and a fit to DFT's volumes"}, "ground_state": {"method": "r²SCAN", "program": "dft", "energy_above_hull_meV_per_atom": 0, "magnetic_order": "none"}, "notes_on_the_results": {"notes": ["In this method it is a semimetal, whose few free carriers depend on how the Fermi level is smeared. Their plasma energy comes out about 0.3 eV (0.2 along a, 0.4 along b and 0.3 along c), which is too rough to count as a value, and the plasmon gets none either.", "Up to 8 eV, the mean ε₂ of the transitions between bands has local peaks of 7.2 at 2.5 eV, 6.2 at 3.5 eV and 4.1 at 5.8 eV. It is already over 1 at 0.3 eV, the lowest energy that is looked at, so no onset is given.", "At 633 nm, by axis, ε is 6.3 + 3.8i along a, 6.1 + 2.8i along b and 7.2 + 15i along c. Depending on the polarisation, it reflects 23% along a, 21% along b and 43% along c, a contrast of 22 points.", "The absorption of a small sphere of it in water has no strong, clear peak between 0.5 and 5 eV, but rises to 58 μm² per μm³ by 5 eV. The sphere's plasmon needs ε₁ near −3.5 and a small ε₂.", "From 2.56 eV to 4.46 eV, ε₁ is negative for one polarisation and positive for another, and that is the widest of several such stretches. But to count as hyperbolic it has to be larger in size than ε₂ in both, and no such range is 0.05 eV wide. Within that stretch it comes nearest at 3.76 eV, where ε is 5.4 + 4.0i along a, 4.9 + 8.7i along b and −2.2 + 4.1i along c.", "The remaining notes are on the crystal's structure and ground state.", "An estimate puts this formula's other structure higher. It rests on a stored DFT result in the DFT code's r²SCAN.", "The ground state's bands, in r²SCAN, touch or overlap only slightly, and that functional can close a real gap."]}, "run_times": {"this_property": ["r²SCAN single point with independent-particle optics (4 atoms, 420 k-points, 44 empty bands, k·p interpolation between the k-points): 20 min on 4 vCPUs (Intel Xeon)."]}}